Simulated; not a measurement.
{"formula": "Na4P2O7", "space_group": "P2_12_12_1", "property": "refractive index and optical absorption", "method": {"name": "r²SCAN by independent particles, moved to HSE06's gap, without excitons, local fields, phonons or spin–orbit coupling", "program": "dft", "known_error": "In our tests on 54 crystals with direct gaps over 1.2 eV, it missed the refractive index measured below the gap by 3% on average, while Abbe numbers were about a quarter too high, and absorption near the edge was often only half the measured."}, "notes": ["The onsets share the error of HSE06's gap. In our tests on 19 crystals other than halides to which it gave over 6 eV, HSE06 missed the measured gap, mostly an edge of absorption, by 0.65 eV on average, and was usually too narrow.", "The remaining notes are on the crystal's structure and ground state.", "The gap in r²SCAN is typically 20 to 30% too narrow, by our tests."], "structure": {"cell": {"a": 5.37, "b": 9.304, "c": 13.445}, "sites": [["Na", "4a", 0.2094, 0.1677, 0.0819], ["Na", "4a", 0.2333, 0.5092, 0.9857], ["Na", "4a", 0.2451, 0.8804, 0.9039], ["Na", "4a", 0.2475, 0.5278, 0.7325], ["P", "4a", 0.2253, 0.8148, 0.1382], ["P", "4a", 0.2403, 0.1929, 0.8567], ["O", "4a", 0.0156, 0.1549, 0.9205], ["O", "4a", 0.0323, 0.8954, 0.3849], ["O", "4a", 0.0561, 0.3209, 0.351], ["O", "4a", 0.1545, 0.1376, 0.7463], ["O", "4a", 0.1717, 0.0717, 0.5683], ["O", "4a", 0.1758, 0.3352, 0.6169], ["O", "4a", 0.2044, 0.6476, 0.3515]], "relaxed_in": "r²SCAN", "starting_structure": "a measured one from the Crystallography Open Database"}, "values": {"refractive_index_at_long_wavelengths": 1.5, "electronic_permittivity": 2.25, "refractive_index_at_589_nm": 1.51, "refractive_index_at_589_nm_by_polarisation": {"along a": 1.51, "along b": 1.51, "along c": 1.5}, "birefringence_at_long_wavelengths": 0.008, "birefringence_at_589_nm": 0.008, "abbe_number": 76, "onset_of_direct_absorption_at_1_per_μm_eV": 7.29, "onset_above_band_gap_eV": 0.95, "onset_of_direct_absorption_at_10_per_μm_eV": 8.14, "direct_absorption_at_589_nm_per_μm": 0, "efficiency_of_an_ideal_solar_cell_0.5_μm_thick_by_direct_absorption_percent": 0.0}, "measured": ["Measured: refractive index 1.477 (single crystal, at 589 nm, middle principal value).", "Measured: refractive index 1.496 (single crystal, at 589 nm, greatest principal value).", "Measured: refractive index 1.475 (single crystal, at 589 nm, least principal value)."], "ground_state": {"method": "r²SCAN", "program": "dft", "energy_above_hull_meV_per_atom": 0, "magnetic_order": "none"}, "notes_on_the_results": {"notes": ["Every transition is moved up by 1.14 eV, which makes the least direct gap 6.42 eV, as in HSE06. The band gap in HSE06 is 6.34 eV, and without phonons nothing is absorbed between the two.", "The transition across r²SCAN's least direct gap, at Γ, is forbidden or nearly so: its Kane energy 2|p|²/m is under 0.01 eV. The first transition at that point whose mean Kane energy is 1 eV or more lies 1.27 eV higher.", "Direct absorption that is under 1 per μm, but can still matter in a thick piece, begins at the least direct gap of 6.42 eV.", "Some polarisation reaches 1 per μm at 7.21 eV, and at 7.42 eV all of them do, a spread of 0.21 eV. By axis, it is first reached at 7.21 eV along a, 7.24 eV along b and 7.42 eV along c.", "Up to 13 eV, the mean ε₂, smoothed by 0.1 eV, has a peak of 2.7 at 11.2 eV."]}, "run_times": {"this_property": ["HSE06 single point with band energies (52 atoms, 8 k-points, bands at 4 k-points): 39 s on 32 vCPUs (AMD EPYC).", "r²SCAN single point with independent-particle optics (52 atoms, 36 k-points, 18-point k-mesh for the optics, 323 bands, k·p interpolation between the k-points): 90 s on 16 vCPUs (AMD EPYC).", "r²SCAN single point with independent-particle optics (52 atoms, 36 k-points, 1 k-point for the optics, 94 empty bands): 41 s on 16 vCPUs (AMD EPYC).", "Together these used 56 vCPU-minutes."]}}